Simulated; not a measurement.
{"guest": "Mg", "face": "MnP-type RhSi(011)", "about": "Mg in place of Si, from the face inwards. That bears on whether it gathers at the face of a growing film of RhSi, or is buried in it. The face was cut from the crystal with a = 5.57, b = 3.11, c = 6.39 Å, with Si outermost.", "method": "Plane-wave PAW DFT in VASP 6.6.1, with its usual datasets at 450 eV. rev-vdW-DF2 made the structures, from the proposals of the learned potential PET-MAD. RPBE, BEEF-vdW and r²SCAN+rVV10 are single points on those, with all lengths scaled to each one's own lattice. The face is an ideal one, in a small cell with no other defect, and energies are electronic unless they say otherwise. The slab is Rh32Si32, 9.8 Å thick with its lowest 20 atoms held, in a cell of 0.79 nm² by 23.6 Å. Its k-mesh is 3×3 for structures and 4×4 shifted for energies, which are extrapolated from a Gaussian smearing of 0.2 eV, and have a dipole correction. The slab's runs have no spin, and each state was tested for a magnet from one start in rev-vdW-DF2. Against rev-vdW-DF2's, lengths are +0.8% in RPBE, +0.5% in BEEF-vdW, -0.5% in r²SCAN+rVV10. The guest is counted from solid Mg, and the atom that it replaces from solid Si, which needn't be in equilibrium with this compound.", "search": "One Si atom was replaced in each of 4 of its planes. At each site, PET-MAD relaxed 32 starts up to 1.5 Å off the site, and DFT the lowest one or two that stayed within 2.4 Å of it and left the other atoms on theirs. Any structure in which whole planes of the film had slid was set aside, even if lower, since these values are for the unfaulted film. The guest may be lower between the atoms, on top of the face, or where a neighbour has filled the site, none of which is sought here, and nor is any barrier.", "known_errors": ["Our check against measurements, mostly quoted ones, had only lone atoms in pure metals, with no halogen and only two on a lattice site. It added the interstitials' zero-point energies. For the deepest H's energy against the enthalpy of solution in the bulk, in 14 cases (H), rev-vdW-DF2 was off by a mean 0.11 eV (24% of their mean size), and by 21% in the changes between them, which met our mark. The first figure is 42% in RPBE, 52% in BEEF-vdW and 23% in r²SCAN+rVV10. For the face's state against the deepest, beside the enthalpy of segregation, in 15 cases (C, S, Si and H), rev-vdW-DF2 was off by a mean 0.29 eV (23% of their mean size), and by 56% in the changes between them, which missed our mark. The first figure is 25% in RPBE, 25% in BEEF-vdW and 30% in r²SCAN+rVV10. Those on a lattice site were off by 0.70 eV (50%) and 0.75 eV (79%), against measurements that we had marked beforehand as weak.", "In random samples, the differences between a case's states and tops moved by a mean 0.01 eV (1% of their mean size) and at most 0.10 eV, in 174 cases, with two more k-points each way in rev-vdW-DF2. Lone atoms' formation energies then moved by a mean 0.01 eV (1% of their mean size) and at most 0.14 eV, in 171 cases. The Bader charges' grid wasn't tested.", "Our DFT code, a second code with its own datasets, differed on the energies between states and tops by a mean 0.02 eV (1% of their mean size) and at most 0.14 eV, in 122 cases, and in r²SCAN+rVV10 by a mean 0.02 eV (1% of their mean size) and at most 0.15 eV, in 122 cases. It didn't repeat the formation energies.", "On lattice sites, a larger slab moved those differences in rev-vdW-DF2 by a mean 0.11 eV (13% of their mean size) and at most 0.53 eV, in 18 cases, and the formation energies by a mean 0.09 eV (5% of their mean size) and at most 0.59 eV, in 20 cases.", "Between the atoms, a larger slab moved those differences in rev-vdW-DF2 by a mean 0.08 eV (4% of their mean size) and at most 0.37 eV, in 9 cases, and the formation energies by a mean 0.05 eV (4% of their mean size) and at most 0.20 eV, in 9 cases.", "With three times the starts, on the same potential, 1 of 119 states and 1 of 15 tops were new or over 0.05 eV lower."], "sites": [{"site_under_the_outermost_atoms_Å": 0.0, "the_guest_lies": "in the site", "formation_energy_eV": {"rev-vdW-DF2": 0.3, "RPBE": 0.49, "BEEF-vdW": 0.33, "r²SCAN+rVV10": 0.4, "range": "0.19 eV, 50% of their mean size", "signs": "agree"}, "energy_over_that_at_4.2_Å_eV": {"rev-vdW-DF2": -1.19, "RPBE": -1.03, "BEEF-vdW": -1.09, "r²SCAN+rVV10": -1.23, "range": "0.20 eV, 18% of their mean size", "signs": "agree"}, "in_rev-vdW-DF2": {"move_off_the_site_Å": 0.56, "height_over_the_clean_face's_outermost_atoms_Å": 0.55, "nearest_neighbours_Å": {"Rh": [2.65, 2.65, 2.7, 2.72], "Si": [2.78]}, "bader_charge_e": 1.33, "largest_move_of_a_film_atom_Å": 0.13, "it_and_its_neighbours_Å": "Mg 0.00 0.00 0.55; Rh 2.31 0.49 -0.64; Rh -2.36 0.45 -0.58; Rh -0.19 2.29 -0.86; Rh 1.03 -2.05 -0.90; Si -1.30 -1.59 -1.31"}}, {"site_under_the_outermost_atoms_Å": 1.4, "the_guest_lies": "in the site", "formation_energy_eV": {"rev-vdW-DF2": 1.61, "RPBE": 1.65, "BEEF-vdW": 1.55, "r²SCAN+rVV10": 1.82, "range": "0.27 eV, 16% of their mean size", "signs": "agree"}, "energy_over_that_at_4.2_Å_eV": {"rev-vdW-DF2": 0.12, "RPBE": 0.14, "BEEF-vdW": 0.12, "r²SCAN+rVV10": 0.18, "range": "0.06 eV, 43% of their mean size", "signs": "agree"}, "in_rev-vdW-DF2": {"move_off_the_site_Å": 0.21, "height_over_the_clean_face's_outermost_atoms_Å": -1.48, "nearest_neighbours_Å": {"Rh": [2.54, 2.56, 2.56, 2.56, 2.56, 2.62], "Si": [2.64, 2.92]}, "bader_charge_e": 1.46, "largest_move_of_a_film_atom_Å": 0.32, "it_and_its_neighbours_Å": "Mg 0.00 0.00 -1.48; Rh -2.40 -0.36 -0.75; Rh 0.20 -2.24 -0.27; Rh 1.09 0.72 -3.68; Rh -1.16 -1.18 -3.43; Rh 2.41 -0.24 -0.64; Rh -0.99 2.22 -0.51; Si 1.29 1.77 -0.01; Si 0.10 2.71 -2.55"}}, {"site_under_the_outermost_atoms_Å": 2.6, "the_guest_lies": "in the site", "formation_energy_eV": {"rev-vdW-DF2": 1.21, "RPBE": 1.2, "BEEF-vdW": 1.13, "r²SCAN+rVV10": 1.34, "range": "0.21 eV, 17% of their mean size", "signs": "agree"}, "energy_over_that_at_4.2_Å_eV": {"rev-vdW-DF2": -0.28, "RPBE": -0.32, "BEEF-vdW": -0.3, "r²SCAN+rVV10": -0.3, "range": "0.04 eV, 13% of their mean size", "signs": "agree"}, "in_rev-vdW-DF2": {"move_off_the_site_Å": 0.24, "height_over_the_clean_face's_outermost_atoms_Å": -2.35, "nearest_neighbours_Å": {"Rh": [2.53, 2.58, 2.59, 2.62, 2.63, 2.7], "Si": [2.78, 2.86, 2.97]}, "bader_charge_e": 1.49, "largest_move_of_a_film_atom_Å": 0.42, "it_and_its_neighbours_Å": "Mg 0.00 0.00 -2.35; Rh 0.42 1.10 -0.11; Rh -0.91 2.16 -3.42; Rh -0.89 -1.47 -0.42; Rh 0.20 -2.44 -3.28; Rh -2.23 -0.46 -3.66; Rh 2.37 -0.53 -3.53; Si 1.35 1.58 -4.20; Si 2.59 0.66 -1.34; Si 1.38 -1.05 0.06"}}, {"site_under_the_outermost_atoms_Å": 4.2, "the_guest_lies": "in the site", "formation_energy_eV": {"rev-vdW-DF2": 1.49, "RPBE": 1.52, "BEEF-vdW": 1.43, "r²SCAN+rVV10": 1.63, "range": "0.20 eV, 13% of their mean size", "signs": "agree"}, "in_rev-vdW-DF2": {"move_off_the_site_Å": 0.09, "height_over_the_clean_face's_outermost_atoms_Å": -4.24, "nearest_neighbours_Å": {"Rh": [2.51, 2.54, 2.55, 2.56, 2.57, 2.57], "Si": [2.71, 2.72]}, "bader_charge_e": 1.47, "largest_move_of_a_film_atom_Å": 0.18, "it_and_its_neighbours_Å": "Mg 0.00 0.00 -4.24; Rh -0.15 2.38 -3.46; Rh 0.96 -2.24 -3.53; Rh -2.33 0.41 -3.27; Rh -0.10 -1.41 -6.37; Rh 2.33 0.33 -3.22; Rh 1.20 1.20 -6.17; Si -1.29 -1.74 -2.61; Si -2.32 -0.92 -5.33"}}], "run_times": ["rev-vdW-DF2 single points on a crystal at several volumes in VASP, 3 runs (2 to 8 atoms): 395 to 872 s each on 16 vCPUs (AMD EPYC).", "RPBE single points on a crystal at several volumes in VASP, 3 runs (2 to 8 atoms): 23 to 295 s each on 16 vCPUs (AMD EPYC).", "BEEF-vdW single points on a crystal at several volumes in VASP, 3 runs (2 to 8 atoms): 395 to 846 s each on 16 vCPUs (AMD EPYC).", "r²SCAN+rVV10 single points on a crystal at several volumes in VASP, 3 runs (2 to 8 atoms): 168 to 819 s each on 16 vCPUs (AMD EPYC).", "a search with the learned potential PET-MAD, 5 runs (64 atoms): 43 to 61 s each on 16 vCPUs (AMD EPYC, Intel Xeon).", "rev-vdW-DF2 relaxation of a slab in VASP, with the learned potential PET-MAD choosing the steps, 7 runs (64 atoms): 565 to 1,101 s each on 16 vCPUs (AMD EPYC, Intel Xeon).", "rev-vdW-DF2 single point on a slab in VASP, with Bader's charges by critic2, 6 runs (64 atoms): 664 to 770 s each on 16 vCPUs (AMD EPYC, Intel Xeon).", "RPBE, BEEF-vdW and r²SCAN+rVV10 single points on a slab in VASP, 5 runs (64 atoms): 2,163 to 4,328 s each on 16 vCPUs (AMD EPYC).", "rev-vdW-DF2 test for spin in VASP, 5 runs (64 atoms): 1,378 to 1,950 s each on 16 vCPUs (AMD EPYC)."]}